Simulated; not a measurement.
{"formula": "SrMg9Pd2", "space_group": "I4_1/amd", "property": "optical response and colour of a metal", "method": {"name": "r²SCAN", "program": "dft", "known_error": "In our tests on 21 metals, its reflectance near 633 nm missed the measured one by 4 percentage points in the median, but by 19 to 28 in copper, TiN and AuAl₂, and in an earlier test by 38 in VN."}, "notes": ["The spectrum is that of independent particles, without local fields or spin–orbit coupling. The free electrons' damping isn't calculated, but taken as 0.1 eV. The transitions between bands are smeared by 0.1 eV, and their lifetimes, which would smooth peaks and dips, are left out.", "A reflectance is a flat surface's at normal incidence, and the colour is that of its mirror reflection in daylight. They and ε are means over polarisations. The film is free-standing and has that mean ε, and the sunlight is AM1.5G. The sphere is far smaller than the wavelength, and a value for a range is a mean over photon energy.", "The lowest plasmon is taken as the first energy at which ε₁ rises through zero with an ε₂ under 2, or under 5 if that zero is sharp. The strongest peak of energy loss can lie far higher. Over 8 eV ε₁ often grazes zero, so the plasmon can be many eV wide, and another zero could have counted. Its energy hasn't been tested against measurement."], "values": {"unscreened_plasma_energy_of_free_electrons_eV": 3.96, "least_unscreened_plasma_energy_over_polarisations_eV": 3.61, "polarisation_of_plasmon_and_onset": "across c", "lowest_plasmon_eV": 10.45, "interband_onset_eV": null, "reflectance_percent": {"450 nm": 67, "550 nm": 73, "633 nm": 77, "650 nm": 78}, "permittivity_at_633_nm": {"ε1": -15, "ε2": 10}, "interband_ε2": {"0.5 eV": 126, "0.75 eV": 62, "1 eV": 37, "1.25 eV": 24, "1.5 eV": 17, "2 eV": 9.9, "3 eV": 5.9, "5 eV": 2.2}, "plasmonic_quality_−ε1/ε2_at_633_nm": 1.5, "colour_CIELAB": {"L*": 89, "a*": 0, "b*": 5, "C*": 5}, "sunlight_absorbed_by_an_opaque_piece_percent": 22, "daylight_through_a_10_nm_film_percent": 35, "width_of_hyperbolic_range_eV": 0.0, "absorption_of_a_small_sphere_in_water_um2_per_um3": {"400 to 700 nm": 22, "700 to 1350 nm": 2.8}, "mean_interband_ε2_from_800_to_2500_nm": 46}, "structure": {"origin_choice": 2, "cell": {"a": 11.796, "c": 7.693}, "sites": [["Sr", "4a", 0, 0.75, 0.125], ["Mg", "4b", 0, 0.25, 0.375], ["Mg", "32i", 0.1235, 0.0514, 0.1948], ["Pd", "8d", 0, 0, 0.5]], "relaxed_in": "r²SCAN", "starting_structure": "a calculated one from the Alexandria database"}, "ground_state": {"method": "r²SCAN", "program": "dft", "energy_above_hull_meV_per_atom": 25, "magnetic_order": "none"}, "notes_on_the_results": {"notes": ["The free electrons' plasma energy is 3.96 eV (4.1 across c and 3.6 along c). The plasmon is given for light polarised across c, where the crystal conducts best. With the transitions between bands, the lowest plasmon lies at 10.45 eV, where that polarisation's ε₁ rises through zero and ε₂, with the free electrons' part, is 0.55.", "For light polarised across c, the ε₂ of the transitions between bands is already over 1 at 0.3 eV, the lowest energy that is looked at, so no onset is given. A clear window, in which it stays under 1 just above the plasmon, is looked for only where the plasmon lies under 5 eV.", "At 633 nm, depending on the polarisation, it reflects 78% across c and 75% along c, a contrast of 3 points.", "Between 0.5 and 5 eV, a small sphere of it in water absorbs with its most prominent peak at 4.96 eV, where its cross-section for each volume is 211 μm² per μm³ and ε is −2.7 + 2.1i. The sphere's plasmon needs ε₁ near −3.5 and a small ε₂."]}, "run_times": {"this_property": ["r²SCAN single point with independent-particle optics (24 atoms, 108 k-points, 54-point k-mesh for the optics, 318 bands, k·p interpolation between the k-points): 3.2 min on 4 vCPUs (AMD EPYC)."]}}